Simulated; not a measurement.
{"formula": "ZnSiN2", "space_group": "I-42d", "property": "electronic permittivity and Born charges", "method": {"name": "HSE06 perturbation theory, with the ions held, on the structure from r²SCAN", "program": "dft", "known_error": "In our tests of HSE06 on 19 crystals without moments, the electronic permittivity was typically 2% from the measured one, and at worst 35% too low."}, "notes": ["The indices and the reflectance, at normal incidence, hold well below the gap and above the vibrations, and the polarisability is by Clausius and Mossotti's relation. A single permittivity is a mean over directions, and the single index and the reflectance follow from the mean electronic permittivity. The principal indices are listed lowest first, and the birefringence is their spread.", "Tensors have x along a and y in the plane of a and b, and a Born tensor is that of the atom at its site's listed position, with a row for each direction of the field.", "The structure's stability wasn't tested in HSE06.", "The remaining notes are on the crystal's structure and ground state.", "The gap in r²SCAN is typically 20 to 30% too narrow, by our tests."], "values": {"electronic_permittivity": 4.65, "refractive_index": 2.16, "principal_refractive_indices": [2.14, 2.166, 2.166], "birefringence": 0.027, "reflectance_below_the_gap": 0.134, "electronic_polarisability_Å3_per_formula_unit": 5.36, "electronic_permittivity_tensor": [[4.69, 0, 0], [0, 4.69, 0], [0, 0, 4.58]], "born_charges_e": [{"site": "Zn", "mean": 1.97, "tensor": [[2.05, -0.01, 0], [0.01, 2.05, 0], [0, 0, 1.81]]}, {"site": "Si", "mean": 3.23, "tensor": [[3.17, 0.04, 0], [-0.04, 3.17, 0], [0, 0, 3.35]]}, {"site": "N", "mean": -2.6, "tensor": [[-2.5, 0, 0], [0, -2.71, 0.5], [0, 0.42, -2.58]]}]}, "measured": ["Measured on ZnSiN2 (Pna21): refractive index 2.205 (film, at 676.4 nm, along c, TE max guided mode, assumed to be n_z).", "Measured on ZnSiN2 (Pna21): refractive index 2.18 (film, at 676.4 nm, in the basal plane, TM guided mode, assumed to be n_y)."], "structure": {"cell": {"a": 4.441, "c": 8.299}, "sites": [["Zn", "4a", 0, 0, 0], ["Si", "4b", 0, 0, 0.5], ["N", "8d", 0.3062, 0.25, 0.125]], "relaxed_in": "r²SCAN", "starting_structure": "a calculated one from the Alexandria database"}, "ground_state": {"method": "r²SCAN", "program": "dft", "energy_above_hull_meV_per_atom": 7, "magnetic_order": "none"}, "notes_on_the_results": {"notes": ["The field's first k-mesh was too coarse, so HSE06's response is from a finer one.", "The remaining notes are on the crystal's structure and ground state.", "The crystal lies 7 meV per atom above another structure of this formula, one from the Materials Project in space group Pna2_1."]}, "run_times": {"this_property": ["HSE06 single point (8 atoms, 32 k-points): 6 s on 16 vCPUs (AMD EPYC).", "HSE06 DFPT permittivity and Born charges with their ground state (8 atoms, 32 k-points): 79 s on 16 vCPUs (AMD EPYC).", "HSE06 DFPT permittivity and Born charges with their ground state (8 atoms, 147 k-points): 7.0 min on 32 vCPUs (Intel Xeon).", "Together these used 4.1 vCPU-hours."]}}